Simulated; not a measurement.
{"material": "amorphous SiO₂/largely crystalline HfO₂ with an oxide layer of Ta", "family": "dipole layers between amorphous silica and largely crystalline hafnia", "design": {"dopant": "Ta", "codopant": null, "share": 50}, "added_cations_1e14_per_cm2": {"Ta": 7.26}, "method": "Learned potentials made this structure. NEP89 quenched the two films, and PET-MAD relaxed them, and then, with every mass set to 25 u, melted the middle of the stack at 5000 K, held it at 3200 K for 4.5 ps, cooled it to 1400 K in 9 ps and then to 100 K, and relaxed it. r²SCAN at 500 eV (PAW, Γ point, dipole correction) then relaxed it for up to 12 steps, towards 0.12 eV/Å. Atoms tagged 0 stayed where the potentials put them, and those tagged 2 moved as one body. The undoped stacks' and crystalline oxides' values were calculated beforehand in the DFT code, with the same PAW files. A threshold shift is the vacuum step of a blank, which is the same stack with a layer of HfO₂, less this stack's.", "check_against_measurements": "This method missed its check: for six elements, differences between mean shifts were 0.32 V off, where 0.25 was allowed and predicting no change gives 0.44. That supports a large change's direction, and not its size. The other quantities are unchecked.", "limits": "There is no silicon channel, gate metal or fixed charge, and the layer was put at the interface by hand. The potentials have no explicit long-range electrostatics. PET-MAD's energies favour large dipoles more than r²SCAN's do, so it probably exaggerates differences between layers. The slab's free faces can set its gap. The melt's height is fixed by an assumed volume for each oxide, which the added thickness mostly repeats.", "note": "This is one small glass. Its step scatters from glass to glass by 0.6 to 1.2 V, depending on the layer, so only the mean of many is a prediction. A state's shares are as the DFT code divides it among the atoms, and another division would give other shares.", "zero_of_the_shifts": "The blank only adds HfO₂ to HfO₂, which should shift nothing, yet its vacuum step lies 0.26 ± 0.05 V from that of the stack with no layer, for an unknown cause. So the zero of these shifts is unsure by about that much, and those from the blank were mostly more negative than the measured ones. This layer's mean shift is negative from the blank and positive from the stack with no layer, so the calculation doesn't show which way it moves a threshold.", "threshold_shift_of_all_cells_V": {"mean": -0.119, "standard_error": 0.067, "cells": 127, "mean_from_the_stack_with_no_layer": 0.142}, "r2SCAN": {"vacuum_step_hafnia_less_silica_eV": -1.436, "slab_gap_eV": 3.294, "highest_filled_state_shares": {"O": 0.95, "Si": 0.0, "Hf": 0.05, "Ta": 0.01}, "lowest_empty_state_shares": {"O": 0.36, "Si": 0.01, "Hf": 0.02, "Ta": 0.61}, "threshold_shift_V": 0.345, "largest_force_left_eV_per_angstrom": 0.527, "dopants": {"Ta": {"effective_coordination_number": 4.9, "oxygen_bond_angstrom": 1.923, "share_of_its_oxygens_on_Si": 0.28, "share_of_its_oxygens_on_Hf": 0.5}}, "Si_O_Si_bridges": 43, "oxygens_on_one_Si": 10, "O_O_bonds": 0}, "structure_from_the_learned_potentials": {"cell_angstrom": [10.5, 10.5, 30.0], "elements": "O O O Si O O Si Si O O O O O O Si O O Si Si O O O Si O O Si Si Si Si O O O Si Si O O O O O O O O O Si O Si O O O O O O Si Si Si O Si O Si O Si O O Si O Si Si O O O O O O O Hf Hf O O O Hf O O O Hf O Hf Hf O O O O Hf O Hf O O Hf O Hf O Hf O O Hf O Hf O O O O O O Hf O O O O Hf Hf Hf O O O O O Hf O Hf O O O Hf Hf Hf O O Hf O Hf O O O O O Ta Ta Ta O O O O O Ta Ta O O O O O O O O O O Ta O Ta O O O O Ta", "tags": "0101010001001100011110011111000000101000011100110011001110000000111100112121111221111222211111112111122221221222211122112221111212112112212211211111111111111111111111111111", "positions_angstrom": [[1.491, 1.993, 8.894], [3.025, 3.784, 10.732], [9.067, 2.102, 5.388], [6.368, 9.581, 10.894], [9.126, 8.83, 7.546], [3.836, 9.942, 11.992], [10.117, 4.784, 8.27], [3.852, 3.66, 6.557], [1.049, 8.034, 7.612], [8.238, 6.118, 11.245], [8.272, 7.332, 5.545], [5.706, 0.946, 8.115], [7.44, 10.023, 9.763], [0.125, 10.235, 8.858], [5.2, 6.271, 7.172], [8.322, 10.027, 5.35], [3.523, 3.583, 8.117], [0.865, 0.769, 9.817], [4.095, 3.622, 12.036], [2.061, 3.023, 15.183], [8.116, 7.164, 13.744], [2.605, 4.09, 5.645], [10.39, 8.672, 8.548], [1.826, 10.249, 10.631], [10.346, 6.901, 12.152], [9.865, 0.817, 12.407], [6.785, 8.101, 13.656], [9.696, 6.484, 10.66], [1.323, 4.971, 6.019], [8.034, 4.657, 5.742], [4.728, 7.453, 6.166], [4.507, 6.543, 8.619], [7.152, 0.854, 8.866], [3.943, 8.838, 6.462], [2.956, 7.877, 10.392], [4.949, 4.838, 6.467], [10.21, 5.144, 9.861], [9.481, 3.463, 7.566], [6.614, 1.457, 5.669], [8.233, 0.871, 7.647], [0.058, 4.29, 5.28], [6.554, 2.256, 13.665], [3.778, 2.058, 12.53], [4.113, 7.973, 9.266], [1.112, 4.947, 7.647], [1.286, 8.006, 6.0], [10.476, 1.405, 11.011], [3.768, 1.457, 9.974], [4.82, 10.1, 6.035], [6.773, 6.34, 7.433], [8.282, 0.96, 12.303], [1.859, 8.433, 12.66], [9.26, 3.594, 5.949], [5.319, 1.043, 6.525], [2.934, 2.771, 9.413], [6.867, 8.859, 12.218], [4.192, 0.936, 11.46], [9.29, 6.03, 7.63], [9.034, 8.709, 5.921], [0.013, 8.662, 5.272], [8.076, 6.075, 6.549], [2.578, 8.879, 5.611], [1.52, 6.485, 5.522], [8.101, 0.973, 6.024], [6.939, 9.163, 14.894], [2.602, 9.085, 11.409], [0.286, 8.294, 12.945], [0.722, 7.136, 17.211], [3.565, 8.89, 8.041], [4.25, 2.17, 6.129], [5.816, 0.621, 11.34], [10.11, 9.702, 12.54], [6.796, 5.331, 24.022], [7.202, 3.992, 20.865], [4.084, 5.568, 24.122], [4.753, 9.143, 20.476], [1.232, 2.847, 18.428], [2.696, 9.059, 16.078], [0.063, 9.948, 17.098], [4.201, 1.665, 24.161], [8.108, 0.216, 24.164], [4.981, 0.004, 16.577], [4.79, 7.164, 20.261], [8.472, 8.825, 20.115], [5.014, 8.713, 18.364], [6.866, 7.258, 23.335], [1.302, 3.524, 22.553], [5.163, 7.281, 24.555], [10.382, 3.448, 24.141], [10.17, 7.782, 20.302], [6.14, 6.612, 16.439], [9.814, 3.769, 17.951], [7.746, 4.164, 18.199], [1.193, 6.968, 19.233], [8.08, 1.376, 21.851], [6.565, 1.804, 18.847], [9.459, 9.038, 23.957], [2.174, 6.548, 21.029], [3.803, 5.315, 20.298], [7.689, 6.916, 19.615], [8.26, 1.83, 19.902], [7.925, 8.016, 24.728], [8.211, 6.141, 22.191], [9.074, 5.068, 23.715], [5.591, 1.914, 22.728], [0.5, 0.77, 18.644], [2.615, 2.074, 23.08], [4.794, 5.355, 22.307], [7.463, 1.139, 16.141], [2.23, 4.98, 23.559], [2.879, 10.457, 24.321], [8.383, 8.971, 22.246], [6.286, 3.836, 22.573], [10.456, 1.74, 13.64], [3.324, 9.515, 21.954], [0.5, 4.469, 16.427], [10.158, 6.728, 24.201], [4.074, 8.894, 23.791], [6.127, 7.053, 18.325], [3.016, 2.169, 19.53], [4.532, 3.615, 24.636], [5.392, 10.475, 24.281], [7.919, 3.255, 23.62], [9.362, 1.792, 18.097], [10.221, 5.499, 18.985], [8.789, 5.296, 20.418], [2.404, 3.721, 20.856], [9.286, 1.76, 23.498], [4.724, 3.327, 20.099], [0.106, 0.31, 24.109], [6.648, 9.96, 20.553], [5.212, 5.577, 14.905], [6.728, 0.075, 22.656], [2.512, 4.217, 16.934], [10.281, 4.802, 13.708], [2.777, 7.308, 24.017], [1.588, 0.178, 22.588], [2.363, 0.825, 17.731], [1.194, 6.785, 22.81], [5.699, 8.729, 22.388], [0.244, 1.796, 22.13], [10.4, 5.101, 22.062], [0.736, 8.754, 22.924], [4.116, 0.329, 19.449], [5.852, 3.47, 18.373], [0.902, 8.592, 16.185], [3.485, 9.834, 17.741], [7.585, 9.039, 17.962], [5.345, 8.67, 10.044], [5.297, 5.288, 18.76], [7.447, 2.13, 9.817], [5.47, 7.208, 13.791], [6.744, 9.989, 16.551], [8.591, 5.448, 13.068], [2.313, 8.697, 18.781], [3.54, 5.476, 15.894], [9.109, 3.106, 15.715], [3.949, 3.01, 17.778], [9.431, 0.056, 19.857], [10.016, 7.819, 9.841], [5.585, 3.443, 11.361], [0.114, 8.104, 14.534], [9.503, 3.37, 20.074], [5.89, 3.629, 16.268], [7.164, 2.422, 11.681], [2.575, 5.476, 18.64], [0.312, 3.31, 14.75], [8.373, 3.738, 12.121], [4.227, 4.633, 13.254], [7.287, 4.737, 14.305], [1.674, 0.802, 20.381], [7.242, 2.849, 15.237]]}, "structure_after_r2SCAN": {"cell_angstrom": [10.5, 10.5, 30.0], "elements": "O O O Si O O Si Si O O O O O O Si O O Si Si O O O Si O O Si Si Si Si O O O Si Si O O O O O O O O O Si O Si O O O O O O Si Si Si O Si O Si O Si O O Si O Si Si O O O O O O O Hf Hf O O O Hf O O O Hf O Hf Hf O O O O Hf O Hf O O Hf O Hf O Hf O O Hf O Hf O O O O O O Hf O O O O Hf Hf Hf O O O O O Hf O Hf O O O Hf Hf Hf O O Hf O Hf O O O O O Ta Ta Ta O O O O O Ta Ta O O O O O O O O O O Ta O Ta O O O O Ta", "tags": "0101010001001100011110011111000000101000011100110011001110000000111100112121111221111222211111112111122221221222211122112221111212112112212211211111111111111111111111111111", "positions_angstrom": [[1.491, 1.993, 8.894], [2.872, 3.758, 10.665], [9.067, 2.102, 5.388], [6.312, 9.601, 10.874], [9.126, 8.83, 7.546], [3.79, 9.894, 11.981], [10.117, 4.784, 8.27], [3.852, 3.66, 6.557], [1.049, 8.034, 7.612], [8.104, 6.148, 11.178], [8.272, 7.332, 5.545], [5.706, 0.946, 8.115], [7.418, 10.024, 9.766], [0.144, 10.228, 8.853], [5.2, 6.271, 7.172], [8.322, 10.027, 5.35], [3.523, 3.583, 8.117], [0.835, 0.786, 9.819], [3.935, 3.578, 11.932], [1.782, 3.217, 14.726], [7.822, 7.163, 13.73], [2.605, 4.09, 5.645], [10.39, 8.672, 8.548], [1.801, 10.301, 10.675], [10.216, 6.846, 12.123], [9.702, 0.752, 12.315], [6.525, 8.139, 13.641], [9.598, 6.468, 10.632], [1.323, 4.971, 6.019], [8.034, 4.657, 5.742], [4.728, 7.453, 6.166], [4.507, 6.543, 8.619], [7.152, 0.854, 8.866], [3.943, 8.838, 6.462], [2.894, 7.89, 10.361], [4.949, 4.838, 6.467], [10.138, 5.121, 9.863], [9.481, 3.463, 7.566], [6.614, 1.457, 5.669], [8.233, 0.871, 7.647], [0.058, 4.29, 5.28], [6.292, 2.23, 13.492], [3.644, 2.022, 12.45], [4.085, 7.967, 9.266], [1.112, 4.947, 7.647], [1.286, 8.006, 6.0], [10.383, 1.402, 10.971], [3.736, 1.443, 9.914], [4.82, 10.1, 6.035], [6.773, 6.34, 7.433], [8.127, 0.941, 12.181], [1.733, 8.398, 12.62], [9.26, 3.594, 5.949], [5.319, 1.043, 6.525], [2.901, 2.754, 9.37], [6.744, 8.923, 12.243], [4.09, 0.891, 11.406], [9.29, 6.03, 7.63], [9.034, 8.709, 5.921], [0.013, 8.662, 5.272], [8.076, 6.075, 6.549], [2.578, 8.879, 5.611], [1.52, 6.485, 5.522], [8.101, 0.973, 6.024], [6.618, 9.134, 14.93], [2.526, 9.067, 11.413], [0.151, 8.258, 12.883], [-0.103, 6.556, 16.878], [3.565, 8.89, 8.041], [4.25, 2.17, 6.129], [5.716, 0.629, 11.253], [9.977, 9.646, 12.392], [5.95, 4.774, 23.781], [6.362, 3.382, 20.589], [3.238, 5.011, 23.88], [3.913, 8.654, 20.262], [0.402, 2.206, 18.47], [2.133, 8.733, 15.811], [-0.782, 9.509, 16.905], [3.355, 1.108, 23.92], [7.262, -0.34, 23.922], [4.441, -0.353, 16.444], [3.97, 6.666, 20.101], [7.682, 8.391, 19.902], [4.068, 8.17, 18.17], [6.02, 6.702, 23.094], [0.456, 2.967, 22.311], [4.317, 6.724, 24.313], [9.536, 2.891, 23.9], [9.424, 7.445, 19.935], [5.827, 6.382, 16.288], [9.265, 3.229, 17.811], [7.056, 3.695, 18.108], [0.361, 6.492, 18.91], [7.218, 0.845, 21.616], [5.834, 1.274, 18.477], [8.613, 8.482, 23.716], [1.314, 6.054, 20.746], [2.991, 4.864, 20.071], [6.907, 6.472, 19.403], [7.476, 1.389, 19.694], [7.079, 7.46, 24.487], [7.365, 5.584, 21.949], [8.228, 4.511, 23.474], [4.746, 1.358, 22.487], [-0.267, 0.204, 18.508], [1.769, 1.518, 22.838], [3.949, 4.798, 22.066], [6.851, 1.151, 15.957], [1.384, 4.424, 23.317], [2.033, 9.9, 24.08], [7.538, 8.415, 22.005], [5.44, 3.28, 22.332], [10.212, 1.612, 13.617], [2.476, 8.954, 21.719], [0.24, 3.852, 16.464], [9.312, 6.171, 23.96], [3.228, 8.338, 23.55], [5.377, 6.651, 18.117], [2.227, 1.677, 19.31], [3.686, 3.058, 24.395], [4.546, 9.919, 24.04], [7.073, 2.698, 23.379], [8.602, 1.299, 17.92], [9.433, 5.017, 18.806], [7.921, 4.752, 20.149], [1.636, 3.226, 20.654], [8.44, 1.203, 23.257], [3.956, 2.879, 19.833], [-0.739, -0.246, 23.867], [5.79, 9.456, 20.341], [4.858, 5.607, 14.694], [5.882, -0.482, 22.414], [2.282, 4.075, 16.598], [9.919, 4.846, 13.809], [1.932, 6.752, 23.776], [0.742, -0.378, 22.347], [1.621, 0.406, 17.514], [0.348, 6.229, 22.568], [4.853, 8.172, 22.147], [-0.609, 1.244, 21.884], [9.563, 4.57, 21.834], [-0.11, 8.198, 22.683], [3.348, -0.142, 19.226], [5.153, 3.039, 18.201], [0.336, 8.208, 16.244], [2.86, 9.494, 17.401], [6.816, 8.791, 17.91], [5.322, 8.655, 10.033], [4.512, 4.877, 18.448], [7.402, 2.164, 9.768], [5.177, 7.281, 13.663], [6.269, 9.981, 16.552], [8.304, 5.48, 13.031], [1.3, 8.309, 18.208], [3.195, 5.53, 15.738], [8.644, 3.059, 15.614], [3.289, 2.581, 17.494], [8.642, -0.37, 19.739], [9.986, 7.8, 9.823], [5.431, 3.45, 11.259], [-0.173, 8.025, 14.419], [8.753, 2.879, 19.915], [5.286, 3.498, 16.087], [7.022, 2.439, 11.616], [1.86, 5.061, 18.369], [-0.027, 3.242, 14.626], [8.224, 3.749, 12.088], [3.98, 4.627, 13.109], [6.889, 4.743, 14.156], [0.961, 0.237, 20.215], [6.781, 2.856, 15.128]]}, "run_times": ["melt and quench of 2 cells with the learned potential PET-MAD, 64 runs (172 atoms): 2,169 to 5,211 s each on 4 vCPUs (AMD EPYC, Intel Xeon).", "r²SCAN relaxation, 128 runs (172 atoms): 123 to 933 s each on 16 vCPUs (AMD EPYC, Intel Xeon).", "HSE06 single point, 4 runs (172 atoms): 501 to 856 s each on 16 vCPUs (AMD EPYC, Intel Xeon)."]}